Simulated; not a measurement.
{"step": "RuH2(PF3)4* → RuH2(PF3)3* + PF3*", "covered_by": "CO*, 9 in the cell, or 5.7 a nm²", "face": "Ru(0001)", "about": "Part of a network of reactions for the thermal atomic layer deposition of Ru on itself. The slab was cut from the crystal at rev-vdW-DF2's lattice (a = 2.711, c = 4.276 Å), and is 6.4 Å thick, with its lowest 50% of atoms held. In rev-vdW-DF2's tests of this slab with Cl, CO and an adatom, a finer k-mesh than the energies' moved an energy of adsorption by up to 0.01 eV (0.5%), a wider cell (where the site was the same) by 0.01 eV (0.6%), and more held layers by 0.07 eV (3.3%), where the percentages are of those energies' mean size.", "method": "Plane-wave PAW DFT in our DFT code. rev-vdW-DF2 made the structures and vibrations, from starts that learned potentials proposed, and r²SCAN+rVV10, optB88-vdW and RPBE are single points on those structures. optB88-vdW is close kin to rev-vdW-DF2, so their agreement shows little. RPBE has no dispersion, so it binds large fragments too weakly, to the slab and to each other. A star marks what is adsorbed. Energies are electronic, with no zero-point energy unless they say so. PET-MAD ran with D3 dispersion. The slab is Ru100, with its lowest 50 atoms held, in a cell of 1.59 nm² by 25 Å, with a dipole correction. Its k-mesh is 2×2 shifted for structures and 3×3 shifted for energies, which are extrapolated from a Gaussian smearing of 0.2 eV. Each energy had a search for lower electronic states. rev-vdW-DF2's also tested for a magnet, and the other methods have spin only where it found one. In a bond or a structure the slab's atoms are marked (s) and the layer's (l), and z is from the slab's highest atom under the layer alone. Atoms count as bonded within 1.22 times the sum of their covalent radii plus 0.1 Å, and hollows of different stacking aren't told apart. Wavenumbers are with the slab held still, so by the reduced mass the stretch of a bond to one of its atoms is too low, by up to about half where that atom is much the lighter. The layer is held still too, so the stretch of a heavy atom's bond to one of its light atoms can be several times too low. The layer's copies are spectators, and whatever the equation names is added to them. Every structure has that same count, which stay whole on the slab but are arranged anew, and its energy is taken against the layer alone, as its own search arranged it, which needn't be the lowest way. What is added can squeeze the spectators into the rest of a small cell, which can cost more than on a wide face at this coverage. Only a metal atom that is added, bare or in a complex, may bond to spectators, and not if one of its ligands is their like. Any other bond to one counts as another species, and so as another step. Whether such a layer would form, or last at a process's temperature, isn't tested here. Each reactant and product is at its lowest found, in a cell of its own with the whole layer. But RuH2(PF3)4* was sought by landing the free molecule, so a lower form may lie behind a barrier. A path may pass through such a form, and the values still count from the given one.", "the_layer_alone_in_rev-vdW-DF2": {"copies_by_their_bonds": {"C to 1 Ru": 8, "C to 3 Ru": 1}}, "search": "The learned potential PET-MAD began 18 scans and 40 guesses with the bonds half made, tried tops in 112 further arrangements of the spectators, and refined the lowest. DFT tried 3 of its lowest paths, and a lower one may exist. Moves between sites, of the spectators too, are taken to be faster than the step.", "known_errors": ["Against 15 barriers of small molecules on Ru, Rh, Ir and NiAl, derived from measurements (three are those of functionals that match molecular beams, one of them RPBE), the mean absolute error was 0.41 eV (46% of the mean size) in rev-vdW-DF2, 0.50 (55%) in r²SCAN+rVV10, 0.35 (39%) in optB88-vdW and 0.16 (18%) in RPBE. On average rev-vdW-DF2 put the 7 from the gas 0.56 eV (77%) too low, the 5 splittings on the surface 0.29 eV (31%) too low and the 3 recombinations 0.28 eV (22%) too high. In rev-vdW-DF2, 29 differences between them of over 0.2 eV (0.87 on average) were 58% off, and 86% had the right sign. So rev-vdW-DF2 missed our pass mark (0.2 eV and 25%, with differences under 50% off and 85% right in sign). RPBE met it. Trends between faces are barely tested. No measured case had a halogen, a precursor or a large ligand, or was on Mo or a silicide.", "In all 26 whole reactions that were checked against tabulated enthalpies (of metal halides, carbonyls and RuO₄), all four methods put the way from the gaseous precursor to the film too far uphill, by a mean 1.6 to 1.9 eV a molecule (47% to 57% of the mean size). Their spread doesn't show this error, and how it's shared among the steps is unknown.", "That check is of clean faces. Among spectators only two values were checked, water's binding among O on Ru and CO's barrier to burning among O on Rh (with 0.44 of a layer, against the measured 0.5), and the mean absolute error was 0.18 eV (20% of the mean size) in rev-vdW-DF2, 0.33 (37%) in r²SCAN+rVV10, 0.18 (21%) in optB88-vdW and 0.27 (30%) in RPBE. These are too few for a pass.", "A lower arrangement may exist. A fragment that is no step's reactant has seldom had such a start.", "Of 161 random states and tops on covered faces, a search twice as long from another seed found one lower by over 0.1 eV for 29 (18%), by 1.12 eV at most, and only a higher one for 25. It found one for 1 of the 2 that had none.", "In 14 random cases with no spin in the narrower cells, VASP's r²SCAN+rVV10 gave the saddles' heights over their two ends within 0.008 eV of this program's on average (1.0% of their mean size), and 0.04 eV at worst."], "outcome": "The top is a saddle that was converged on DFT's forces, with a negative curvature along its mode. DFT relaxations from its two sides gave the structures before and after it. Those could stop at 0.05 eV/Å, so either may be a shelf and no true minimum. The Ru–P distance is already 2.98 Å in the minimum before this saddle, which is past what counts as a bond. DFT also followed that first stretch, and its top lies 0.05 eV lower in rev-vdW-DF2, though that is no converged saddle.", "top_above_the_reactants_eV": {"covered": {"rev-vdW-DF2": 0.07, "r²SCAN+rVV10": 0.03, "optB88-vdW": 0.06, "RPBE": -0.02, "range": "0.09 eV, of values near zero (0.04 eV without RPBE)"}}, "top_above_the_free_molecule_eV": {"covered": {"rev-vdW-DF2": -1.73, "r²SCAN+rVV10": -2.52, "optB88-vdW": -1.72, "RPBE": 1.9, "range": "4.42 eV, 225% of their mean size (0.80 eV without RPBE)", "signs": "differ, but only by RPBE's"}}, "top_above_the_products_eV": {"covered": {"rev-vdW-DF2": 1.79, "r²SCAN+rVV10": 1.64, "optB88-vdW": 1.75, "RPBE": 2.15, "range": "0.51 eV, 28% of their mean size (0.15 eV without RPBE)"}}, "reaction_energy_eV": {"covered": {"rev-vdW-DF2": -1.72, "r²SCAN+rVV10": -1.61, "optB88-vdW": -1.69, "RPBE": -2.17, "range": "0.56 eV, 31% of their mean size (0.11 eV without RPBE)", "signs": "agree"}}, "entrance": "PET-MAD pressed the molecule through the layer onto the slab and lifted it off in several ways, and DFT relaxed only the highest point of the lowest one or two, with the height of its centre held and springs that keep its bonds from stretching far, which can raise it. A point whose layer then moved by over 0.8 Å is passed over, so the easiest way in may be lower. It lay 4.3 Å from the slab, and at -0.25 eV against the free molecule in rev-vdW-DF2. So no clear barrier over the gas was seen, but the potential may hide one further in.", "rates": {"about": "By transition-state theory, at kT/h over the highest in free energy of the top and the two sides, with no tunnelling, diffusion or count of equivalent paths. Where two fragments meet, a constant is per site, and is to be multiplied by both coverages. The adsorbate's atoms vibrate harmonically on a rigid slab, with imaginary modes and those under 50 cm⁻¹ raised to that, which understates the entropy of what is loosely bound. They leave out the layer's own vibrations and the entropy of its arrangements.", "°C": [200, 300, 400], "forward": {"rev-vdW-DF2_zero_point_change_to_the_top_eV": -0.03, "rev-vdW-DF2_prefactor_over_the_top_at_300_°C_per_s": "3.6e+12", "log10_rate_constant_per_s": {"rev-vdW-DF2": [12.1, 12.2, 12.2], "r²SCAN+rVV10": [12.5, 12.6, 12.6], "optB88-vdW": [12.1, 12.2, 12.3], "RPBE": [13.0, 12.9, 12.9], "range": [0.9, 0.7, 0.7], "range_without_RPBE": [0.4, 0.4, 0.4]}}, "backward": {"rev-vdW-DF2_zero_point_change_to_the_top_eV": 0.01, "rev-vdW-DF2_prefactor_over_the_top_at_300_°C_per_s": "6.2e+10", "log10_rate_constant_per_s": {"rev-vdW-DF2": [-8.3, -5.0, -2.7], "r²SCAN+rVV10": [-6.7, -3.7, -1.5], "optB88-vdW": [-7.9, -4.7, -2.4], "RPBE": [-12.2, -8.2, -5.4], "range": [5.5, 4.5, 3.9], "range_without_RPBE": [1.6, 1.3, 1.2]}}, "from_the_gas": {"about": "Of an ideal gas that is trapped at every collision, and then either leaves or takes this step, on 15 sites a nm². It assumes a free way to where the path begins, which may be a ready hole in the layer, so the real chance may be orders of magnitude lower.", "collisions_per_site_and_s_at_10_Pa": [3800.0, 3400.0, 3200.0], "log10_chance_per_collision_if_the_way_in_is_free": {"rev-vdW-DF2": [0.0, 0.0, 0.0], "r²SCAN+rVV10": [0.0, 0.0, 0.0], "optB88-vdW": [0.0, 0.0, 0.0], "RPBE": [-27.6, -24.0, -21.5], "range": [27.6, 24.0, 21.5], "range_without_RPBE": [0.0, 0.0, 0.0]}}}, "in_rev-vdW-DF2": {"apart": {"RuH2(PF3)4*": "Ru to 3 Ru; P to 2 Ru; F to 1 Ru; H to 3 Ru; H to 1 Ru", "RuH2(PF3)3*": "Ru to 3 Ru; H to 1 Ru; H to 2 Ru", "PF3*": "P to 1 Ru"}, "along_the_path": {"before": {"eV_against_the_top_on_the_structures_mesh": -0.05, "parting_Ru1–P11_Å": 2.98, "bonded": "Ru to 2 Ru; P to 3 Ru; F to 1 Ru; H to 3 Ru; H to 1 Ru"}, "top": {"eV_against_the_top_on_the_structures_mesh": 0.0, "parting_Ru1–P11_Å": 3.15, "bonded": "Ru to 2 Ru; P to 3 Ru; F to 1 Ru; H to 2 Ru; H to 1 Ru"}, "after": {"eV_against_the_top_on_the_structures_mesh": -0.52, "parting_Ru1–P11_Å": 3.78, "bonded": "Ru to 3 Ru; P to 3 Ru; H to 3 Ru; H to 2 Ru"}}, "at_the_top": {"bonds_to_the_slab_Å": {"Ru1–Ru(s)": [2.7, 2.96], "P11–Ru(s)": [2.2, 2.86, 2.88], "F12–Ru(s)": [2.38], "H18–Ru(s)": [1.85, 1.86], "H19–Ru(s)": [1.92]}, "own_bonds_Å": {"Ru1–P3": 2.24, "F2–P3": 1.57, "P3–F4": 1.57, "P3–F5": 1.56, "Ru1–P7": 2.18, "F6–P7": 1.58, "P7–F8": 1.59, "P7–F9": 1.57, "F10–P11": 1.6, "P11–F12": 1.64, "P11–F13": 1.59, "Ru1–P15": 2.25, "F14–P15": 1.57, "P15–F16": 1.57, "P15–F17": 1.57, "Ru1–H18": 1.89, "Ru1–H19": 1.91}, "bader_charge_e": -0.41, "bader_charges_e": {"Ru1": 0.1, "F2": -0.78, "P3": 2.45, "F4": -0.78, "F5": -0.79, "F6": -0.81, "P7": 2.39, "F8": -0.81, "F9": -0.78, "F10": -0.79, "P11": 2.14, "F12": -0.79, "F13": -0.79, "F14": -0.78, "P15": 2.46, "F16": -0.79, "F17": -0.78}, "work_function_eV": {"the_layer_alone": 6.2, "with_it": 5.93}, "wavenumbers_cm-1": "53i 28 41 43 56 63 67 73 80 86 98 106 115 130 147 170 182 183 192 198 204 209 218 221 264 284 302 325 331 352 355 365 366 380 383 396 482 486 502 514 604 661 761 766 772 796 815 825 826 853 856 857 871 888 905 966 1264", "to_the_nearest_spectators_Å": ["F12–C(l) 2.78", "F6–C(l) 2.82", "F14–O(l) 2.86"], "structure_Å": "Ru1 0.00 0.00 2.45; F2 -1.54 -0.20 5.32; P3 -1.48 -0.86 3.90; F4 -1.44 -2.36 4.36; F5 -2.99 -0.77 3.51; F6 0.70 3.15 2.76; P7 -0.43 2.06 3.00; F8 -1.67 2.88 2.44; F9 -0.69 2.40 4.51; F10 -0.17 -3.87 2.55; P11 1.07 -2.95 2.15; F12 2.18 -4.16 2.22; F13 1.44 -2.57 3.65; F14 2.12 1.49 4.46; P15 1.68 0.07 3.95; F16 3.10 -0.46 3.54; F17 1.53 -0.60 5.36; H18 1.43 -0.18 1.23; H19 -1.44 -0.10 1.20; Ru(s) 1.05 -1.75 0.30; Ru(s) -0.32 0.70 -0.13; Ru(s) -0.35 -4.02 -0.12; Ru(s) 2.41 -4.04 -0.14; Ru(s) 2.38 0.70 -0.09; C(l) 3.73 -6.44 1.85; C(l) 0.04 5.72 1.81; O(l) 4.19 2.79 2.99"}}, "notes": ["On the clean face's lowest proposed path DFT found no saddle, as it only falls towards the products, so there is no top to compare.", "Some of the clean face's values are from a cell of another width.", "Past the top further bonds part, to give RuH(PF3)3* + PF3* + H*, so the path doesn't end at the equation's products.", "In RPBE the reactant lies above the free molecule at this structure, so barriers and rates from that state mean little there."], "doubts": ["Some of these results are doubtful; see the notes after them."], "notes_on_the_results": {"doubts": ["On PET-MAD 8 of 56 starts of RuH2(PF3)4* broke up, so it may split where it reaches the slab, as most of those starts put it in a ready hole in the layer. Its state is only the lowest that stayed whole.", "In rev-vdW-DF2 1 of 4 starts of RuH2(PF3)3* on the clean face didn't stay as they were. The lowest of those became RuH(PF2)(PF3)2* + F* + H*, 0.30 eV below the given state, which may be short-lived."]}, "run_times": ["a search for a fragment's layers with the learned potential PET-MAD (162 atoms): 6,387 s on 16 vCPUs (Intel Xeon).", "anneals by molecular dynamics, and relaxations with a learned potential, and not DFT (118 atoms): 121 s on one shared H100.", "relaxations with a learned potential, and not DFT (118 atoms): 3 s on one shared H100.", "rev-vdW-DF2 relaxation of a slab in our DFT code, 4 runs (118 atoms): 277 to 931 s each on 16 vCPUs (AMD EPYC, Intel Xeon).", "rev-vdW-DF2 single point on a slab in our DFT code, with a search for lower electronic states, 3 runs (118 to 137 atoms): 60 to 2,119 s each on 16 vCPUs (AMD EPYC, Intel Xeon).", "a search for a fragment's poses with the learned potential PET-MAD (119 atoms): 2,589 s on 16 vCPUs (AMD EPYC).", "a search for a step's saddles with the learned potential PET-MAD, 2 runs (119 to 137 atoms): 3,068 to 3,472 s each on 16 vCPUs (AMD EPYC).", "a search for a fragment's poses among spectators with the learned potential PET-MAD (137 atoms): 1,869 s on 16 vCPUs (AMD EPYC).", "rev-vdW-DF2 search for a saddle and its ends in our DFT code, with the learned potential PET-MAD choosing the steps, 2 runs (137 atoms): 1,433 to 2,780 s each on 16 vCPUs (AMD EPYC).", "r²SCAN+rVV10 single point on a slab in our DFT code, with a search for lower electronic states, 2 runs (118 to 137 atoms): 386 to 872 s each on 16 vCPUs (AMD EPYC, Intel Xeon).", "optB88-vdW single point on a slab in our DFT code, with a search for lower electronic states, 2 runs (118 to 137 atoms): 173 to 194 s each on 16 vCPUs (Intel Xeon).", "RPBE single point on a slab in our DFT code, with a search for lower electronic states, 2 runs (118 to 137 atoms): 132 to 195 s each on 16 vCPUs (AMD EPYC, Intel Xeon).", "rev-vdW-DF2 force constants of an adsorbate by finite differences in our DFT code, 4 runs (137 atoms): 900 to 1,644 s each on 16 vCPUs (AMD EPYC, Intel Xeon)."]}